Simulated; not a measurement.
{"formula": "CrSe2", "space_group": "P6_3/mmc", "property": "orbital make-up of the electronic states", "method": {"name": "r²SCAN+rVV10, with Löwdin's projections of the states", "program": "our DFT code", "known_error": "In our tests on 61 crystals, our DFT code and VASP agreed within 0.05 eV on a centre and 1 point on a share nine times in ten, but another choice of orbitals often changes a share by 10 to 60% of itself, and typically moves a centre by 0.1 eV, or by 0.3 for an early metal's d and 0.7 for a metal's p."}, "notes": ["Our DFT code projects the states on free atoms' orbitals, made orthogonal by Löwdin's method, and our own script averages over energy, so counts and shares are approximate.", "A shell's centre is the mean energy of the middle 80% of its filled states, over all its element's atoms, and its marks are the means around their 10% and 90% points. Its count includes its share of the bonds, so a formally empty shell has one too.", "Energies are from the valence-band top, and states are counted down to −17 eV. A shell may have gaps between its marks, so its centre is a mean and needn't be a level. Weight in a distant band can pull a mark far out, and the centre too.", "The shares of the highest filled and the lowest empty state are means over any states that are degenerate with them. Those within 0.3 eV can differ, since a flatter band nearby can outweigh that state.", "The rest of the states lies in shells that aren't named, such as most elements' outer s, or in no orbital, as between the atoms. Most metals' empty p shells aren't projected on, so their neighbours' counts and shares take in part of that weight.", "These states are calculated without spin–orbit coupling, which would split Se 4p.", "The remaining notes are on the crystal's structure and ground state.", "Without a U, the gap in r²SCAN+rVV10 of a compound with moments on an open d shell can be several times too narrow.", "r²SCAN+rVV10 can choose the wrong magnetic order, or give one to a crystal that really has none."], "caution": "The crystal's structure or ground state is in some doubt; see the notes after the results.", "structure": {"cell": {"a": 3.304, "c": 12.893}, "sites": [["Cr", "2b", 0, 0, 0.25], ["Se", "4f", "1/3", "2/3", 0.1284]], "relaxed_in": "r²SCAN+rVV10", "starting_structure": "a calculated one from the Alexandria database"}, "values": {"filled_shells": {"Cr 3d": {"electrons_per_atom": 5.0, "centre_eV": -2.01, "lower_mark_eV": -5.4, "upper_mark_eV": -0.5}, "Se 4p": {"electrons_per_atom": 4.3, "centre_eV": -2.82, "lower_mark_eV": -5.0, "upper_mark_eV": -0.7}}, "shares_within_0.3_eV_of_the_valence_band_top_percent": {"Cr 3d": 51, "Se 4p": 46, "the rest": 3}, "shares_within_0.3_eV_of_the_conduction_band_bottom_percent": {"Cr 3d": 52, "Se 4p": 44, "the rest": 4}, "shares_of_the_highest_filled_state_percent": {"Se 4p": 95, "Cr 3d": 2, "the rest": 2}, "shares_of_the_lowest_empty_state_percent": {"Cr 3d": 53, "Se 4p": 43, "the rest": 4}}, "ground_state": {"method": "r²SCAN+rVV10", "program": "our DFT code", "energy_above_hull_meV_per_atom": 153, "magnetic_order": "antiferromagnetic"}, "notes_on_the_results": {"notes": ["The remaining notes are on the crystal's structure and ground state.", "Another structure of this formula, one from the Materials Project in space group P-3m1, lies 110 meV per atom below the crystal.", "A non-collinear magnetic order, of which none was calculated, is likely to be lower.", "In its magnetic order, a distortion strains the crystal by up to 0.8% and shifts atoms by up to 0.01 Å, which is averaged out in the structure that is given."]}, "run_times": {"this_property": ["Our DFT code, r²SCAN+rVV10 single point with density of states (24 atoms, 75 k-points, 450-point k-mesh for the density of states, spin-polarised): 72 s on 16 vCPUs (AMD EPYC)."]}}